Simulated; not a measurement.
{"formula": "C15H6CuN7S", "space_group": "Pmn2_1", "property": "relaxed structure and formation energy", "method": {"name": "r²SCAN+rVV10", "program": "dft", "known_error": "On molecular and organic crystals with hydrogen in our tests, none with a Hubbard U, it put 14 formation energies 0.1 eV per atom below their measured enthalpies, and made volumes 5% too small, on average. Its competing phases and elements may have used any of our builds. Put on one zero, their energies agreed within 0.13 meV per atom in nine of ten, but about one magnetic run in fifty ended in another state."}, "notes": ["The hull is built from a list of measured and predicted phases of these elements, in the same method. Most of those were relaxed by a learned potential and then loosely by DFT, which in a few left the potential's cell as it was.", "In our tests the cohesive energies of 22 transition metals missed by 0.4 eV per atom on average, and a compound carries its elements' errors in proportion.", "The formation energy leaves out zero-point energy, which matters with so much hydrogen.", "An organic compound can lie far above the hull and still keep, since its bonds change only over high barriers.", "The groups are judged by their atoms' distances, and leave out bonds to metals.", "A label such as C1 counts that element's sites, in the structure's order.", "The formation energy is relative to fcc Cu, graphite, N₂ molecules, H₂ molecules and orthorhombic S₈.", "Our list of phases has no other structure of this formula, so none was compared.", "r²SCAN+rVV10 puts Cu's and Ag's filled d levels too high, so such a compound's gap is typically 0.6 to 1.1 eV too narrow, and can close."], "values": {"formation_energy_eV_per_atom": 0.214, "energy_above_hull_meV_per_atom": 350, "cohesive_energy_eV_per_atom": 5.47, "band_gap_eV": 0.85, "gap_is_direct": false, "least_direct_gap_eV": 0.9, "density_g_per_cm3": 1.74, "volume_Å3_per_atom": 12.06, "magnetic_order": "none", "covalent_groups_of_non_metals_per_formula_unit": {"CNS": 1, "C7H3N3": 2}, "dimensions_of_bonding": 1, "is_polar": true, "nearest_neighbours_Å": {"C–H": 1.08, "C–N": 1.16, "C–C": 1.38, "C–S": 1.63, "Cu–N": 1.9}, "neighbours": {"Cu": "3 N (1 at 1.90 and 2 at 2.00 Å) and 1 S at 2.32 Å [CuN₃S tetrahedron, angles 107 to 115°]", "C1": "1 N at 1.17 Å and 1 S at 1.63 Å (N–C–S 176°)", "C2 and C3": "1 H at 1.08 Å, 1 N at 1.34 Å and 1 C at 1.38 to 1.39 Å (N–C–C 122 to 124°)", "C4 and C7": "3 C at 1.39 to 1.42 Å", "C5 and C8": "1 N at 1.16 Å and 1 C at 1.42 Å (N–C–C 178 to 179°)", "C6": "1 H at 1.08 Å and 2 C at 1.38 and 1.39 Å (C–C–C 118°)", "N1": "1 C at 1.17 Å and 1 Cu at 1.90 Å (C–N–Cu 179°)", "N2": "2 C at 1.34 Å (118° apart) and 1 Cu at 2.00 Å", "N3 and N4": "1 C at 1.16 Å", "H1, H2 and H3": "1 C at 1.08 Å", "S": "1 C at 1.63 Å and 1 Cu at 2.32 Å (C–S–Cu 112°)"}, "lowest_mixture_of_other_formulas": [{"formula": "C3H6N6", "space_group": "P2_1/c", "share_of_atoms": 0.5, "formation_energy_eV_per_atom": -0.23}, {"formula": "C", "share_of_atoms": 0.4}, {"formula": "CuS", "space_group": "R-3m", "share_of_atoms": 0.067, "formation_energy_eV_per_atom": -0.291, "structure_is_from": "our own calculations"}, {"formula": "N2", "space_group": "P4_2/mnm", "share_of_atoms": 0.033, "formation_energy_eV_per_atom": -0.047, "structure_is_from": "the Materials Project"}], "energy_above_that_mixture_meV_per_atom": 350}, "structure": {"cell": {"a": 22.631, "b": 6.051, "c": 5.285}, "sites": [["Cu", "2a", 0, 0.0507, -0.0098], ["C", "2a", 0, 0.5704, 0.182], ["C", "4b", 0.0868, 0.9434, 0.6056], ["C", "4b", 0.1061, 0.2767, 0.7984], ["C", "4b", 0.1323, 0.9763, 0.4323], ["C", "4b", 0.1441, 0.8159, 0.2438], ["C", "4b", 0.153, 0.3221, 0.6385], ["C", "4b", 0.1662, 0.171, 0.4483], ["C", "4b", 0.2126, 0.2089, 0.2724], ["N", "2a", 0, 0.7546, 0.112], ["N", "4b", 0.0733, 0.0924, 0.7832], ["N", "4b", 0.154, 0.6876, 0.0876], ["N", "4b", 0.2492, 0.2369, 0.1236], ["H", "4b", 0.0607, 0.7933, 0.5997], ["H", "4b", 0.0943, 0.3922, 0.9464], ["H", "4b", 0.1787, 0.4715, 0.6628], ["S", "2a", 0, 0.3208, 0.3006]], "relaxed_in": "r²SCAN+rVV10", "before_relaxation": {"source": "a measured one from the Crystallography Open Database", "space_group": "Pmn2_1", "cell": {"a": 22.993, "b": 6.094, "c": 5.383}, "sites": [["Cu", "2a", 0, 0.0593, 0], ["C", "2a", 0, 0.575, 0.1787], ["C", "4b", 0.087, 0.9509, 0.6056], ["C", "4b", 0.1065, 0.2775, 0.7972], ["C", "4b", 0.1319, 0.9797, 0.4395], ["C", "4b", 0.144, 0.8177, 0.2528], ["C", "4b", 0.1531, 0.3236, 0.6419], ["C", "4b", 0.1663, 0.1709, 0.4569], ["C", "4b", 0.2128, 0.2066, 0.284], ["N", "2a", 0, 0.755, 0.1038], ["N", "4b", 0.0737, 0.0972, 0.7808], ["N", "4b", 0.1535, 0.6893, 0.1017], ["N", "4b", 0.2494, 0.2325, 0.1421], ["H", "4b", 0.0643, 0.8208, 0.5948], ["H", "4b", 0.0974, 0.3809, 0.9234], ["H", "4b", 0.1751, 0.4544, 0.6606], ["S", "2a", 0, 0.3265, 0.3052]]}}, "measured": ["Measured at 120 K: a = 22.993 Å, b = 6.094 Å and c = 5.383 Å (Inorganic Chemistry, 2004; COD 4310274). The relaxed volume is 4.0% smaller. In the measured cell, the relaxed fractional coordinates put every atom but H within 0.08 Å of its measured place, and every H within 0.20 Å. A measured place of H is often rough, above all where it was found with X-rays, which hardly see H and put it too near the atom that it is bonded to."], "notes_on_the_results": {"notes": ["DFT reaches this structure both by itself and after a learned potential has taken the relaxation's first steps. No distortion of lower symmetry was looked for, except any that an order of spins or orbitals brings, so the crystal may be unstable against one.", "The strongest bonds, judged by their lengths, form chains, and the shortest contact between those is N–H at 2.36 Å. Between atoms other than H it is C–N at 3.11 Å.", "The CuS in the mixture lies 8 meV per atom below a measured form, which is in space group P6_3/mmc (COD 9009723).", "No moments survive from a start with parallel spins.", "The band gap is indirect, from the zone-boundary point k = (0.5, 0.5, 0.5) to the zone-boundary point k = (0, 0.5, 0). The least direct gap lies at the zone-boundary point k = (0, 0.5, 0). Here k is in the reciprocal axes of the conventional cell."]}, "run_times": {"relaxation_and_ground_state": ["The learned potential PET-MAD, first guess at the structure, which DFT may not use (60 atoms): 42 s on 4 vCPUs (AMD EPYC).", "r²SCAN+rVV10 single point, 4 runs (60 atoms): from 25 s (18 k-points, spin-polarised) to 39 s (96 k-points) on 16 vCPUs (AMD EPYC), summing to 2.2 min.", "r²SCAN+rVV10 relaxation, 5 runs (60 atoms): from 27 s (18 k-points, 5 steps) to 54 s (24 k-points, 11 steps) on 16 vCPUs (AMD EPYC), summing to 2.9 min.", "r²SCAN+rVV10 single point with band energies, 2 runs (60 atoms, 32 k-points): 27 s (bands at 20 k-points) and 46 s (bands at 54 k-points) on 16 vCPUs (AMD EPYC).", "Together these used 1.7 vCPU-hours."]}}